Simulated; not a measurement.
{"formula": "Sr2MgPd3Ge4", "space_group": "P-4m2", "property": "optical response and colour of a metal", "method": {"name": "r²SCAN", "program": "dft", "known_error": "In our tests on 21 metals, its reflectance near 633 nm missed the measured one by 4 percentage points in the median, but by 19 to 28 in copper, TiN and AuAl₂, and in an earlier test by 38 in VN."}, "notes": ["The spectrum is that of independent particles, without local fields or spin–orbit coupling. The free electrons' damping isn't calculated, but taken as 0.1 eV. The transitions between bands are smeared by 0.1 eV, and their lifetimes, which would smooth peaks and dips, are left out.", "A reflectance is a flat surface's at normal incidence, and the colour is that of its mirror reflection in daylight. They and ε are means over polarisations. The film is free-standing and has that mean ε, and the sunlight is AM1.5G. The sphere is far smaller than the wavelength, and a value for a range is a mean over photon energy. The dip is the lowest clear local minimum from 390 to 750 nm, and its place is only rough.", "The lowest plasmon is taken as the first energy at which ε₁ rises through zero with an ε₂ under 2, or under 5 if that zero is sharp. The strongest peak of energy loss can lie far higher. Over 8 eV ε₁ often grazes zero, so the plasmon can be many eV wide, and another zero could have counted. Its energy hasn't been tested against measurement."], "values": {"unscreened_plasma_energy_of_free_electrons_eV": 4.8, "least_unscreened_plasma_energy_over_polarisations_eV": 3.47, "polarisation_of_plasmon_and_onset": "across c", "lowest_plasmon_eV": 12.99, "interband_onset_eV": null, "reflectance_percent": {"450 nm": 39, "550 nm": 64, "633 nm": 66, "650 nm": 67}, "permittivity_at_633_nm": {"ε1": -9.5, "ε2": 10}, "dip_in_reflectance": {"wavelength_nm": 410, "reflectance_percent": 23}, "interband_ε2": {"0.5 eV": 68, "0.75 eV": 39, "1 eV": 24, "1.25 eV": 20, "1.5 eV": 18, "2 eV": 9.4, "3 eV": 4.1, "5 eV": 6.7}, "plasmonic_quality_−ε1/ε2_at_633_nm": 0.93, "colour_CIELAB": {"L*": 83, "a*": -5, "b*": 23, "C*": 24}, "sunlight_absorbed_by_an_opaque_piece_percent": 35, "daylight_through_a_10_nm_film_percent": 46, "width_of_hyperbolic_range_eV": 0.0, "absorption_of_a_small_sphere_in_water_um2_per_um3": {"400 to 700 nm": 36, "700 to 1350 nm": 5.2}, "mean_interband_ε2_from_800_to_2500_nm": 30}, "structure": {"cell": {"a": 4.38, "c": 10.651}, "sites": [["Sr", "2g", 0, 0.5, 0.2566], ["Mg", "1a", 0, 0, 0], ["Pd", "1b", 0.5, 0.5, 0], ["Pd", "2g", 0, 0.5, 0.6202], ["Ge", "1c", 0.5, 0.5, 0.5], ["Ge", "1d", 0, 0, 0.5], ["Ge", "2g", 0, 0.5, 0.858]], "relaxed_in": "r²SCAN", "starting_structure": "a calculated one from the Alexandria database"}, "ground_state": {"method": "r²SCAN", "program": "dft", "energy_above_hull_meV_per_atom": 55, "magnetic_order": "none"}, "notes_on_the_results": {"notes": ["The free electrons' plasma energy is 4.80 eV (5.3 across c and 3.5 along c). The plasmon is given for light polarised across c, where the crystal conducts best. That polarisation's ε₁ first rises through zero at 2.87 eV, but with an ε₂ of 4.7 that is too damped to count as a plasmon. With such a loss a zero counts only if its width is under a fifth of its energy, and this one's width is 1.18 eV. The lowest zero that is sharp, or has little loss, is the plasmon at 12.99 eV. By axis, the lowest plasmons are: none under 8 eV (a zero at 2.87 eV is too damped) across c and 2.93 eV along c.", "Up to 8 eV, the mean ε₂ of the transitions between bands has a local peak of 8.0 at 4.1 eV. For light polarised across c, the ε₂ of the transitions between bands is already over 1 at 0.3 eV, the lowest energy that is looked at, so no onset is given. A clear window, in which it stays under 1 just above the plasmon, is looked for only where the plasmon lies under 5 eV.", "At 633 nm, depending on the polarisation, it reflects 64% across c and 70% along c, a contrast of 6 points.", "Between 0.5 and 5 eV, a small sphere of it in water absorbs with its most prominent peak at 2.67 eV, where its cross-section for each volume is 62 μm² per μm³ and ε is −3.2 + 3.3i for the polarisation that absorbs most. The sphere's plasmon needs ε₁ near −3.5 and a small ε₂.", "From 4.22 eV to 4.74 eV, ε₁ is negative for one polarisation and positive for another, and that is the widest of several such stretches. But to count as hyperbolic it has to be larger in size than ε₂ in both, and no such range is 0.05 eV wide. Within that stretch it comes nearest at 4.61 eV, where ε is −0.71 + 6.8i across c and 0.87 + 8.4i along c."]}, "run_times": {"this_property": ["r²SCAN single point with independent-particle optics (10 atoms, 294 k-points, 147-point k-mesh for the optics, 157 bands, k·p interpolation between the k-points): 1.9 min on 4 vCPUs (AMD EPYC)."]}}